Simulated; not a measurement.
{"formula": "Ru4AuAl5", "space_group": "P4/mmm", "property": "orbital make-up of the electronic states", "method": {"name": "r²SCAN, with Löwdin's projections of the states", "program": "our DFT code", "known_error": "In our tests on 61 crystals, our DFT code and VASP agreed within 0.05 eV on a centre and 1 point on a share nine times in ten, but another choice of orbitals often changes a share by 10 to 60% of itself, and typically moves a centre by 0.1 eV, or by 0.3 for an early metal's d and 0.7 for a metal's p."}, "notes": ["Our DFT code projects the states on free atoms' orbitals, made orthogonal by Löwdin's method, and our own script averages over energy, so counts and shares are approximate.", "A shell's centre is the mean energy of the middle 80% of its filled states, over all its element's atoms, and its marks are the means around their 10% and 90% points. Its count includes its share of the bonds, so a formally empty shell has one too.", "Energies are from the Fermi level, and states are counted down to −12 eV, or −17 for Al 3p. A shell may have gaps between its marks, so its centre is a mean and needn't be a level. Weight in a distant band can pull a mark far out, and the centre too.", "Densities of states are of both spins, and are converged to about 5%, except beside narrow peaks and in dips. Those at the Fermi level are averaged over about 0.1 eV, so beside a steep edge they take in its tail.", "The rest of the states lies in shells that aren't named, such as most elements' outer s, or in no orbital, as between the atoms. Most metals' empty p shells aren't projected on, so their neighbours' counts and shares take in part of that weight.", "These states are calculated without spin–orbit coupling, which would split Au 5d."], "structure": {"cell": {"a": 3.04, "c": 14.864}, "sites": [["Ru", "2g", 0, 0, 0.2009], ["Ru", "2g", 0, 0, 0.4008], ["Au", "1a", 0, 0, 0], ["Al", "1d", 0.5, 0.5, 0.5], ["Al", "2h", 0.5, 0.5, 0.1161], ["Al", "2h", 0.5, 0.5, 0.3044]], "relaxed_in": "r²SCAN", "starting_structure": "a calculated one from the Alexandria database"}, "values": {"filled_shells": {"Ru 4d": {"electrons_per_atom": 7.6, "centre_eV": -2.2, "lower_mark_eV": -4.9, "upper_mark_eV": -0.5}, "Au 5d": {"electrons_per_atom": 9.6, "centre_eV": -5.94, "lower_mark_eV": -7.6, "upper_mark_eV": -3.8}, "Al 3p": {"electrons_per_atom": 2.0, "centre_eV": -4.03, "lower_mark_eV": -7.8, "upper_mark_eV": -1.1}}, "states_at_the_fermi_level_per_eV_per_atom": 0.54, "mean_states_per_eV_per_atom_in_ranges_from_the_fermi_level": {"−1.5 to 0 eV": 0.91, "−0.3 to 0 eV": 0.59, "0 to 0.3 eV": 0.38, "0 to 1.5 eV": 0.24}, "shares_at_the_fermi_level_percent": {"Ru 4d": 78, "Al 3p": 14, "Au 5d": 1, "the rest": 7}, "states_at_the_fermi_level_per_eV_per_atom_of_its_element": {"Ru 4d": 1.05, "Au 5d": 0.066, "Al 3p": 0.16}}, "ground_state": {"method": "r²SCAN", "program": "our DFT code", "energy_above_hull_meV_per_atom": 39, "magnetic_order": "none"}, "notes_on_the_results": {"notes": ["Within 1.5 eV of the Fermi level the density of states, per eV and atom and averaged over about 0.1 eV, is highest (1.15) at −0.95 eV. It stays above half of that from −2.18 to −0.08 eV, which reaches beyond those 1.5 eV. Within 1.5 eV of the Fermi level it is lowest (0.15) at +1.40 eV."]}, "run_times": {"this_property": ["Our DFT code, r²SCAN single point with density of states (10 atoms, 432 k-points, 2,420-point k-mesh for the density of states): 15 s on 16 vCPUs (AMD EPYC)."]}}